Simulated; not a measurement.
{"formula": "TiGeSi", "space_group": "C2/c", "property": "core-level binding energy in X-ray photoemission", "of": {"line": "Si 2p3/2"}, "method": {"name": "HSE06 without the valence electrons' spin–orbit coupling, with a core electron lifted to the Fermi level on one atom in a supercell of 30 atoms, and the valence electrons relaxed (ΔSCF)", "program": "dft", "known_error": "In our tests without moments, this calculation in HSE06 missed 25 measured lines of B to Ti by 0.45 eV on average, mostly on the low side."}, "notes": ["The energies are the calculation's own, with no measured line to set their scale. In the supercell, the DFT code's search for a lower state of the electrons was off. Satellites, vibrations and surfaces are left out."], "structure": {"cell": {"a": 4.901, "b": 8.438, "c": 4.963, "beta": 119.43}, "sites": [["Ti", "4e", 0, 0.1237, 0.25], ["Ge", "4e", 0, 0.7927, 0.25], ["Si", "4e", 0, 0.4634, 0.25]], "relaxed_in": "r²SCAN", "starting_structure": "an ordered model of a disordered alloy, made by putting other elements into a structure from the Materials Project or the Crystallography Open Database and relaxing it with the learned potential PET-OMat"}, "values": {"binding_energy_from_the_fermi_level_eV": 99.05, "counted_from": "the Fermi level"}, "ground_state": {"method": "r²SCAN", "program": "dft", "energy_above_hull_meV_per_atom": 96, "magnetic_order": "none"}, "notes_on_the_results": {"notes": ["The same calculation in plain r²SCAN gives 100.68 eV. Part of that difference is the core's own, and alike in all of the element's crystals.", "The remaining notes are on the crystal's structure and ground state.", "Another structure of this formula, one from Alexandria in space group Cmcm, lies 40 meV per atom below the crystal."]}, "run_times": {"this_property": ["HSE06 single point (6 atoms, 240 k-points): 5.9 min on 16 vCPUs (AMD EPYC).", "HSE06 ΔSCF core-level binding energy from a ground state and a spin-polarised core-hole run (30 atoms, 48 k-points): 13 min on 32 vCPUs (AMD EPYC).", "r²SCAN single point (6 atoms, 240 k-points): 6 s on 4 vCPUs (AMD EPYC).", "r²SCAN ΔSCF core-level binding energy from a ground state and a spin-polarised core-hole run (30 atoms, 48 k-points): 74 s on 16 vCPUs (AMD EPYC).", "Together these used 8.6 vCPU-hours."]}}